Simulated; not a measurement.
{"material": "amorphous SiO₂/largely crystalline HfO₂ with an oxide layer of 75% Ag and 25% Ti", "family": "dipole layers between amorphous silica and largely crystalline hafnia", "design": {"dopant": "Ag", "codopant": "Ti", "share": 25}, "added_cations_1e14_per_cm2": {"Ag": 5.44, "Ti": 1.81}, "method": "Learned potentials made this structure. NEP89 quenched the two films, and PET-MAD relaxed them, and then, with every mass set to 25 u, melted the middle of the stack at 5000 K, held it at 3200 K for 4.5 ps, cooled it to 1400 K in 9 ps and then to 100 K, and relaxed it. r²SCAN at 500 eV (PAW, Γ point, dipole correction) then relaxed it for up to 12 steps, towards 0.12 eV/Å. Atoms tagged 0 stayed where the potentials put them, and those tagged 2 moved as one body. The undoped stacks' and crystalline oxides' values were calculated beforehand in the DFT code, with the same PAW files. A threshold shift is the vacuum step of a blank, which is the same stack with a layer of HfO₂, less this stack's.", "check_against_measurements": "This method missed its check: for six elements, differences between mean shifts were 0.32 V off, where 0.25 was allowed and predicting no change gives 0.44. That supports a large change's direction, and not its size. The other quantities are unchecked. No measured shift was compared for Ag. Measured with Ti alone, in other stacks: about +0.25 V for 1 nm of its oxide (Maeng et al., Applied Physics Letters 96, 082905, 2010).", "limits": "There is no silicon channel, gate metal or fixed charge, and the layer was put at the interface by hand. The potentials have no explicit long-range electrostatics. PET-MAD's energies favour large dipoles more than r²SCAN's do, so it probably exaggerates differences between layers. The slab's free faces can set its gap. The melt's height is fixed by an assumed volume for each oxide, which the added thickness mostly repeats.", "note": "This is one small glass. Its step scatters from glass to glass by 0.6 to 1.2 V, depending on the layer, so only the mean of many is a prediction. A state's shares are as the DFT code divides it among the atoms, and another division would give other shares.", "zero_of_the_shifts": "The blank only adds HfO₂ to HfO₂, which should shift nothing, yet its vacuum step lies 0.26 ± 0.05 V from that of the stack with no layer, for an unknown cause. So the zero of these shifts is unsure by about that much, and those from the blank were mostly more negative than the measured ones.", "threshold_shift_of_all_cells_V": {"mean": -0.882, "standard_error": 0.079, "cells": 122, "mean_from_the_stack_with_no_layer": -0.603}, "r2SCAN": {"vacuum_step_hafnia_less_silica_eV": -1.105, "slab_gap_eV": 2.318, "highest_filled_state_shares": {"O": 0.46, "Si": 0.0, "Hf": 0.02, "Ag": 0.51, "Ti": 0.0}, "lowest_empty_state_shares": {"O": 0.37, "Si": 0.03, "Hf": 0.02, "Ag": 0.49, "Ti": 0.09}, "threshold_shift_V": -0.585, "largest_force_left_eV_per_angstrom": 0.28, "dopants": {"Ag": {"effective_coordination_number": 3.3, "oxygen_bond_angstrom": 2.313, "share_of_its_oxygens_on_Si": 0.61, "share_of_its_oxygens_on_Hf": 0.56}, "Ti": {"effective_coordination_number": 3.72, "oxygen_bond_angstrom": 1.824, "share_of_its_oxygens_on_Si": 0.88, "share_of_its_oxygens_on_Hf": 0.12}}, "Si_O_Si_bridges": 42, "oxygens_on_one_Si": 13, "O_O_bonds": 0}, "structure_from_the_learned_potentials": {"cell_angstrom": [10.5, 10.5, 28.0], "elements": "O O O O O O O O O Si O O Si Si O Si Si Si O O O O O O O Si O O O O O Si O O O O O O O O O O Si Si Si O Si O O O Si O O O Si Si O O Si Si Si O Si O Si Si O O Si O Si Si O Hf O O O O O O O Hf Hf O O O Hf Hf O Hf O O O Hf Hf O Hf O O O Hf O O O O O O Hf O O O O Hf O O Hf O Hf Hf O O O O Hf O Hf O O O O O Hf O Hf Hf O Hf Hf O Hf O Hf O O O Ag O O O Ag O O Ag Ag Ag Ag Ti O Ti", "tags": "100100010010101110101101110110001101111000110010000000101110111110110000222121121221112121122211111112121211212221111122122112111222221221222122111111111111111", "positions_angstrom": [[5.031, 4.089, 10.607], [7.977, 2.748, 6.667], [0.426, 9.484, 7.25], [8.243, 1.898, 15.078], [2.584, 2.646, 5.54], [4.185, 0.449, 6.001], [9.515, 9.741, 5.063], [1.739, 5.871, 9.748], [2.039, 4.202, 7.566], [7.746, 1.691, 7.863], [9.151, 10.179, 14.002], [6.371, 1.012, 7.406], [3.661, 3.597, 11.334], [0.568, 9.525, 5.623], [5.232, 8.425, 15.523], [5.056, 4.276, 8.957], [1.473, 7.097, 10.748], [9.56, 9.828, 8.037], [6.712, 10.354, 9.921], [1.297, 8.131, 5.126], [8.342, 6.51, 9.834], [4.391, 2.903, 8.339], [8.597, 4.931, 5.426], [8.574, 8.629, 11.805], [7.61, 2.179, 9.432], [3.427, 6.343, 12.922], [0.085, 3.268, 6.038], [3.445, 9.947, 12.274], [4.823, 8.734, 10.397], [8.351, 9.051, 7.282], [9.152, 0.88, 7.867], [5.559, 10.349, 6.659], [3.439, 6.484, 14.529], [10.399, 7.059, 11.156], [2.138, 6.81, 7.302], [0.375, 10.053, 12.122], [9.57, 9.031, 9.478], [6.227, 1.795, 11.749], [2.086, 6.963, 12.257], [9.245, 4.48, 8.01], [2.243, 1.184, 7.692], [7.773, 6.522, 7.377], [9.11, 7.812, 10.47], [3.1, 1.845, 9.034], [9.147, 3.828, 6.502], [1.614, 5.299, 5.243], [4.685, 6.887, 15.52], [8.038, 7.598, 5.04], [1.598, 0.23, 5.29], [6.657, 4.666, 8.637], [1.607, 3.85, 6.048], [4.051, 5.562, 8.56], [10.165, 6.702, 6.406], [6.602, 9.758, 5.519], [7.283, 1.179, 10.679], [1.216, 6.734, 5.966], [3.549, 2.282, 12.333], [4.22, 0.691, 9.571], [5.225, 9.935, 9.386], [2.69, 1.112, 6.123], [4.712, 8.872, 12.0], [1.905, 8.52, 10.155], [9.269, 10.03, 12.358], [1.833, 0.936, 10.052], [9.415, 0.806, 15.212], [8.066, 5.465, 8.557], [4.645, 7.331, 12.49], [0.371, 1.587, 15.211], [8.619, 6.443, 6.004], [5.19, 9.317, 7.891], [2.451, 5.576, 8.314], [8.099, 9.102, 5.67], [5.54, 3.743, 21.142], [4.07, 7.244, 22.53], [2.774, 1.997, 22.905], [1.593, 7.361, 17.29], [5.217, 8.993, 22.955], [6.987, 5.452, 19.322], [9.911, 3.752, 17.344], [8.07, 3.745, 20.952], [7.038, 3.688, 17.398], [6.656, 5.493, 21.433], [1.406, 1.996, 21.43], [1.672, 2.024, 19.237], [9.418, 5.587, 18.903], [2.696, 3.158, 10.104], [1.407, 8.995, 21.428], [0.245, 5.709, 17.268], [10.468, 1.993, 22.956], [3.048, 0.219, 18.821], [9.58, 7.428, 17.209], [2.775, 8.998, 22.902], [2.774, 5.499, 22.904], [4.07, 0.243, 22.532], [8.462, 3.749, 18.823], [6.95, 1.937, 19.316], [3.053, 3.734, 18.817], [4.555, 3.67, 17.325], [1.97, 3.452, 17.07], [4.233, 5.454, 19.134], [5.634, 9.068, 17.504], [2.82, 7.245, 20.945], [1.657, 8.962, 19.306], [5.215, 5.493, 22.955], [4.432, 0.35, 17.284], [8.024, 5.496, 22.909], [9.488, 1.849, 18.834], [5.646, 1.969, 17.767], [0.29, 3.746, 21.143], [6.897, 9.076, 19.278], [0.291, 7.246, 21.142], [10.468, 8.995, 22.955], [9.321, 7.245, 22.535], [8.595, 0.764, 11.551], [1.607, 0.179, 17.381], [5.733, 5.381, 17.694], [9.56, 0.057, 16.714], [0.395, 8.994, 17.665], [4.069, 3.743, 22.533], [8.07, 0.245, 20.951], [9.457, 9.116, 19.06], [8.026, 1.997, 22.91], [8.072, 7.244, 20.951], [0.562, 2.04, 17.438], [1.663, 5.427, 19.107], [6.657, 1.995, 21.435], [4.139, 8.874, 18.84], [6.899, 0.238, 17.286], [3.389, 4.806, 12.418], [2.82, 0.245, 20.946], [5.542, 0.245, 21.143], [9.323, 0.244, 22.534], [0.291, 0.245, 21.139], [1.405, 5.497, 21.429], [2.975, 7.118, 18.795], [5.217, 1.994, 22.96], [6.658, 8.995, 21.432], [8.257, 0.242, 18.821], [5.544, 7.244, 21.142], [9.32, 3.744, 22.537], [8.026, 8.997, 22.908], [8.254, 7.292, 18.826], [2.817, 3.745, 20.948], [10.467, 5.495, 22.958], [4.159, 6.794, 17.082], [6.489, 3.56, 14.886], [5.815, 9.795, 12.731], [6.734, 7.266, 17.522], [10.496, 5.519, 15.323], [6.755, 10.196, 14.85], [5.755, 5.662, 15.533], [4.208, 1.98, 19.18], [3.47, 2.821, 15.456], [10.366, 6.393, 13.434], [9.291, 3.824, 14.895], [1.734, 1.917, 13.569], [1.899, 10.098, 11.099], [5.136, 1.646, 14.464], [4.946, 1.049, 12.822]]}, "structure_after_r2SCAN": {"cell_angstrom": [10.5, 10.5, 28.0], "elements": "O O O O O O O O O Si O O Si Si O Si Si Si O O O O O O O Si O O O O O Si O O O O O O O O O O Si Si Si O Si O O O Si O O O Si Si O O Si Si Si O Si O Si Si O O Si O Si Si O Hf O O O O O O O Hf Hf O O O Hf Hf O Hf O O O Hf Hf O Hf O O O Hf O O O O O O Hf O O O O Hf O O Hf O Hf Hf O O O O Hf O Hf O O O O O Hf O Hf Hf O Hf Hf O Hf O Hf O O O Ag O O O Ag O O Ag Ag Ag Ag Ti O Ti", "tags": "100100010010101110101101110110001101111000110010000000101110111110110000222121121221112121122211111112121211212221111122122112111222221221222122111111111111111", "positions_angstrom": [[5.063, 4.03, 10.597], [7.977, 2.748, 6.667], [0.426, 9.484, 7.25], [8.283, 1.644, 14.616], [2.584, 2.646, 5.54], [4.185, 0.449, 6.001], [9.515, 9.741, 5.063], [1.704, 5.798, 9.727], [2.039, 4.202, 7.566], [7.746, 1.691, 7.863], [9.19, 9.84, 13.819], [6.371, 1.012, 7.406], [3.722, 3.491, 11.338], [0.568, 9.525, 5.623], [5.299, 8.042, 15.136], [5.059, 4.264, 8.95], [1.419, 7.079, 10.644], [9.56, 9.828, 8.037], [6.699, 10.336, 9.935], [1.297, 8.131, 5.126], [8.282, 6.465, 9.835], [4.373, 2.899, 8.339], [8.597, 4.931, 5.426], [8.464, 8.544, 11.687], [7.594, 2.164, 9.438], [3.344, 6.285, 12.761], [0.085, 3.268, 6.038], [3.401, 9.848, 12.277], [4.785, 8.708, 10.364], [8.351, 9.051, 7.282], [9.152, 0.88, 7.867], [5.559, 10.349, 6.659], [3.288, 6.314, 14.369], [10.357, 7.009, 11.061], [2.138, 6.81, 7.302], [0.372, 9.86, 11.952], [9.565, 8.99, 9.443], [6.334, 1.739, 11.854], [2.04, 6.977, 12.14], [9.245, 4.48, 8.01], [2.243, 1.184, 7.692], [7.773, 6.522, 7.377], [9.07, 7.762, 10.396], [3.102, 1.806, 9.039], [9.147, 3.828, 6.502], [1.614, 5.299, 5.243], [4.673, 6.569, 15.207], [8.038, 7.598, 5.04], [1.598, 0.23, 5.29], [6.657, 4.666, 8.637], [1.607, 3.85, 6.048], [4.051, 5.562, 8.56], [10.165, 6.702, 6.406], [6.602, 9.758, 5.519], [7.3, 1.151, 10.689], [1.216, 6.734, 5.966], [3.736, 2.258, 12.447], [4.23, 0.678, 9.57], [5.222, 9.92, 9.388], [2.69, 1.112, 6.123], [4.665, 8.813, 11.968], [1.881, 8.462, 9.992], [9.276, 9.887, 12.186], [1.832, 0.871, 10.022], [9.394, 0.548, 14.936], [8.066, 5.465, 8.557], [4.597, 7.245, 12.397], [0.39, 1.228, 14.964], [8.619, 6.443, 6.004], [5.19, 9.317, 7.891], [2.451, 5.576, 8.314], [8.099, 9.102, 5.67], [5.477, 3.221, 20.727], [4.008, 6.722, 22.115], [2.712, 1.474, 22.49], [1.589, 6.827, 16.918], [5.154, 8.471, 22.54], [6.909, 4.914, 18.902], [9.703, 3.21, 16.892], [8.007, 3.223, 20.537], [6.898, 3.206, 16.933], [6.594, 4.971, 21.018], [1.343, 1.474, 21.015], [1.633, 1.52, 18.848], [9.362, 5.026, 18.516], [2.717, 3.046, 10.16], [1.344, 8.473, 21.012], [0.288, 5.067, 16.968], [10.405, 1.471, 22.541], [2.986, -0.279, 18.405], [9.593, 6.854, 16.805], [2.713, 8.476, 22.487], [2.711, 4.977, 22.488], [4.007, -0.279, 22.117], [8.307, 3.218, 18.394], [6.832, 1.432, 18.806], [3.005, 3.239, 18.413], [4.395, 3.208, 16.81], [1.717, 3.201, 16.834], [4.168, 4.953, 18.69], [5.552, 8.53, 17.215], [2.757, 6.723, 20.53], [1.577, 8.431, 18.896], [5.152, 4.97, 22.54], [4.336, -0.274, 16.873], [7.962, 4.974, 22.494], [9.418, 1.384, 18.555], [5.516, 1.444, 17.107], [0.227, 3.224, 20.728], [6.851, 8.558, 18.87], [0.228, 6.724, 20.727], [10.406, 8.473, 22.54], [9.258, 6.723, 22.12], [8.664, 0.69, 11.456], [1.505, -0.316, 17.01], [5.667, 4.878, 17.287], [9.456, -0.195, 16.432], [0.364, 8.454, 17.26], [4.006, 3.22, 22.118], [8.008, -0.277, 20.536], [9.384, 8.617, 18.592], [7.964, 1.475, 22.495], [8.009, 6.722, 20.536], [0.448, 1.576, 17.158], [1.602, 4.971, 18.791], [6.595, 1.473, 21.02], [4.082, 8.402, 18.595], [6.817, -0.309, 16.85], [3.294, 4.747, 12.294], [2.757, -0.277, 20.531], [5.479, -0.277, 20.728], [9.26, -0.279, 22.119], [0.229, -0.277, 20.724], [1.343, 4.974, 21.014], [2.92, 6.655, 18.436], [5.154, 1.472, 22.545], [6.595, 8.472, 21.017], [8.167, -0.226, 18.389], [5.481, 6.722, 20.727], [9.257, 3.222, 22.122], [7.963, 8.475, 22.493], [8.258, 6.761, 18.393], [2.755, 3.223, 20.533], [10.405, 4.973, 22.542], [4.241, 6.543, 16.793], [6.687, 3.342, 14.405], [5.805, 9.7, 12.689], [6.754, 6.723, 17.093], [10.828, 4.993, 14.956], [7.089, 9.317, 14.598], [5.571, 5.228, 15.101], [4.139, 1.483, 18.614], [3.26, 3.7, 14.887], [10.334, 6.0, 13.201], [9.467, 3.479, 14.361], [1.858, 1.734, 13.521], [1.926, 9.995, 11.015], [5.297, 1.339, 14.684], [5.095, 0.96, 13.002]]}, "run_times": ["melt and quench of 2 cells with the learned potential PET-MAD, 64 runs (159 atoms): 2,038 to 5,096 s each on 4 vCPUs (AMD EPYC, Intel Xeon).", "r²SCAN relaxation, 122 runs (159 atoms): 91 to 1,051 s each on 16 vCPUs (AMD EPYC, Intel Xeon).", "HSE06 single point, 4 runs (159 atoms): 439 to 852 s each on 16 vCPUs (AMD EPYC, Intel Xeon)."]}